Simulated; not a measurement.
{"formula": "TiV4Ga", "space_group": "Cmmm", "property": "magnetocrystalline anisotropy and orbital moments", "method": {"name": "r²SCAN with spin–orbit coupling, in the projected form, by second variation, summed by tetrahedra", "program": "dft", "known_error": "On 20 ferromagnetic metals in our tests, given their measured structures and orders, it had the measured easy direction for 16 and the anisotropy constant within a factor of two for 10, but another order can reverse its sign. r²SCAN has no unique form for spins that can tilt. On 60 random magnets with small cells, in the DFT code but with smearing, older PAW data and coarser k-meshes, the spin–orbit part in its multicollinear form, which we trust less, differed from the projected form's by a median of 21%, and had the other sign for 6. In the projected form, second variation came within 10% of self-consistent runs for 56 of the 58 of those that had both."}, "notes": ["In the calculated order, spins are opposed in all of the V1–V2 pairs at 2.54 Å and in all of the V1–V1 pairs at 2.54 Å. An element's sites are numbered as they come in the structure. The real crystal's pattern can be another.", "The anisotropy is for 0 K, and includes the dipolar energy. We haven't tested the orbital moments against measurements.", "The remaining notes are on the crystal's structure and ground state.", "r²SCAN can give a metal moments that are too large, or that the real one lacks, and can choose the wrong order."], "structure": {"cell": {"a": 4.419, "b": 9.009, "c": 4.378}, "sites": [["Ti", "2a", 0, 0, 0], ["V", "4i", 0, 0.3199, 0], ["V", "4j", 0, 0.1776, 0.5], ["Ga", "2c", 0.5, 0, 0.5]], "relaxed_in": "r²SCAN", "starting_structure": "a calculated one from the Alexandria database"}, "values": {"anisotropy_constant_MJ_per_m3": 0.0059, "anisotropy_energy_meV_per_magnetic_atom": 0.0008, "easy_axis": "b", "hard_axis": "a", "direction_is_clear_of_the_k_point_error": false, "orbital_moments_μB": {"spins along b": {"V1": -0.017, "V2": -0.012}, "spins along c": {"V1": -0.017, "V2": -0.013}}}, "ground_state": {"method": "r²SCAN", "program": "dft", "energy_above_hull_meV_per_atom": 73, "magnetic_order": "antiferromagnetic"}, "notes_on_the_results": {"notes": ["Spin–orbit coupling is added to the collinear state by second variation. In r²SCAN the spin moments within atomic spheres are V1 ±1.36, V2 ±1.02 μB.", "The easiest direction comes out as b. Spins along c cost 0.0008 meV per magnetic atom more, and along a, the hardest, 0.0032. The barrier between the first two is K = 0.0059 MJ/m³, to within about 0.0201 from the k-points and how they are summed. K is too near its error, so which direction is easier isn't settled.", "In meV per magnetic atom, the energy along c less that along b is made of +0.0126 from spin–orbit coupling in second variation with smearing, −0.0002 from removing the smearing and −0.0116 from the dipolar fields between the atoms (without a sample's shape). Half the change in each element's spin–orbit energy is Ti −0.0013, V +0.0123, Ga +0.0016. That splits what two elements cause together equally between them, and would add up to the first part if second order were exact.", "Orbital moments are means over a site's atoms, projected on orthogonalised (Löwdin) atomic orbitals, in second variation, and positive where parallel to the atom's spin.", "The dipolar part is summed over the spin density of the run without spin–orbit coupling. It leaves out each atom's field on itself, taking an atom to be all the points that lie nearest to it. With touching spheres as the atoms, it would be −0.0112 meV per magnetic atom, in place of −0.0116.", "In its projected form, r²SCAN sees the spin density only along the direction that is being tested, so a tilt of the spins away from that direction has no exchange field.", "The finest k-mesh has 5,184 points. The directions' energies are summed on it by tetrahedra, which have no smearing but converge more slowly with the k-mesh. The density, the spin and orbital moments and the elements' shares have a Gaussian smearing of 0.1 eV. The PAW data and the cutoff, of 429 eV, are the defaults of the DFT code."]}, "run_times": {"this_property": ["r²SCAN single point (6 atoms, 648 k-points, spin-polarised): 28 s on 4 vCPUs (Intel Xeon).", "NumPy and SciPy, dipolar sum over the spin density: 2 s on 4 vCPUs (Intel Xeon).", "r²SCAN single point with force-theorem magnetic anisotropy, continued from the converged state (6 atoms, 648 k-points, 5,184-point k-mesh for the non-self-consistent bands, spin-polarised): 3.7 min on 4 vCPUs (Intel Xeon).", "Together these used 17 vCPU-minutes."]}}